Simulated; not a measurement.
{"formula": "EuSe", "space_group": "Fm-3m", "property": "the elastic constants, and the bulk, shear and Young's moduli", "method": {"name": "small strains, starting from the crystal as relaxed in rVV10", "program": "VASP 6.6.1", "run_in": "rVV10", "as_run": ["VASP strained the relaxed crystal, in rVV10."], "in_general": "The cell is strained slightly along each independent direction, its atoms are relaxed, and the elastic constants are read from the stresses, in the ground state's own method and magnetic order. The moduli are Hill's means for a dense polycrystal at 0 K. They say how a perfect crystal gives at first, and nothing of when it yields or breaks. Our DFT code, VASP or ABINIT gives the forces and stresses, and our own scripts fit the constants to them. Outside our DFT code they also relax the atoms, and they correct VASP's stress for its cutoff.", "caveats": ["The ground state's runs didn't search the filling of the open d or f shell, so a state of lower energy, perhaps with a gap, may have been missed."]}, "notes": ["VASP strained the relaxed crystal, in rVV10."], "structure": {"cell": {"a": 6.113}, "sites": [["Eu", "4a", 0, 0, 0], ["Se", "4b", 0.5, 0.5, 0.5]], "relaxed_in": "rVV10", "starting_structure": "a measured one from the Crystallography Open Database"}, "values": {"bulk_modulus_in_GPa": 48, "shear_modulus_in_GPa": 33, "Young's_modulus_in_GPa": 80}, "notes_on_the_results": {"notes": ["Elastic constants in GPa (atoms relaxed under strains of about 2%): C₁₁ = 125, C₁₂ = 9.7, C₄₄ = 21.9.", "A polycrystal, by Hill's mean: bulk modulus 48.3 GPa, shear modulus 32.7 GPa, Young's modulus 80.1 GPa, Poisson's ratio 0.22."]}, "run_times": {"this_calculation": ["The learned potential PET-OMat, finite-difference Hessian to precondition DFT's relaxation, 3 runs (2 atoms): 2 s each on 4 vCPUs (AMD EPYC), summing to 6 s.", "VASP, rVV10 relaxation in a fixed cell for the elastic constants, 3 runs (2 atoms, 19×19×19 k-mesh, spin-polarised, 1 step): 2.2 to 7.2 min each on 16 vCPUs (AMD EPYC), summing to 16 min.", "Together these used 4.3 vCPU-hours."]}}